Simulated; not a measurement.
{"formula": "Mg3N2", "space_group": "Ia-3", "property": "vacancy", "of": {"defect": "Mg vacancy", "charge": 0}, "method": {"name": "r²SCAN supercell, relaxed in a fixed cell", "program": "dft", "known_error": "In 25 pure metals the vacancy's energy was 0.3 eV from the measured one on average and up to 1.1 eV off, and five vacancies other than O's in compounds with a gap were 0.2 to 1.1 eV too low; no alloy or metallic compound was checked, and of magnetic compounds only two oxides, whose O vacancies were 0.3 and 0.9 eV too high."}, "notes": ["Those differ slightly, which adds to the error of any difference between the runs, and can by itself fail a check.", "It is in a supercell of 80 atoms that repeats every 9.9 Å.", "In the compound the chemical potential of Mg is at most its element's, and wherever it is lower, the vacancy costs less by as much.", "Only the neutral defect was calculated, though in a crystal with a gap a charged one may cost less.", "The remaining notes are on the crystal's structure and ground state.", "The gap in r²SCAN is typically 20 to 30% too narrow, by our tests."], "caution": "Some of these results are doubtful; see the notes after them.", "values": {"formation_energy_with_its_atom_put_in_its_element_eV": 5.44, "the_same_with_no_atom_moved_eV": 6.24, "element_as": "hcp Mg (space group P6_3/mmc)", "change_of_net_moment_muB": 2.0}, "structure": {"cell": {"a": 9.932}, "sites": [["Mg", "48e", 0.0978, 0.139, 0.6323], ["N", "8a", 0, 0, 0], ["N", "24d", 0.2808, 0, 0.25]], "relaxed_in": "r²SCAN", "starting_structure": "a calculated one from the Materials Project"}, "ground_state": {"method": "r²SCAN", "program": "dft", "energy_above_hull_meV_per_atom": 0, "magnetic_order": "none"}, "notes_on_the_results": {"notes": ["Relaxing moves the nearest atoms: 4 N by 0.15 Å outwards on average.", "The crystal's gap in r²SCAN is 2.22 eV, and the vacancy leaves 2.0 empty states in it, about 0.6 eV above the valence band (from 0.2 to 0.7 eV in this cell). Its filled levels lie up to about 0.2 eV above the valence band.", "Many real oxides, nitrides and halides trap a hole on one or two anions beside a cation's vacancy, and a functional without exact exchange tends to spread it. So such a vacancy's empty levels may lie much deeper in the gap, and nothing here shows that it is a shallow acceptor.", "A learned potential (PET-OMat) gave DFT its first guess, and found no other low minimum by pushing the atoms around this vacancy. Four further starting structures for DFT had a new bond between two of the vacancy's anions. Those gave no clearly lower form."]}, "run_times": {"this_property": ["The learned potential PET-OMat, relaxations of a supercell with a vacancy (79 atoms, 1 defect position): 58 s on 16 vCPUs (Intel Xeon).", "r²SCAN relaxation in a fixed cell, 11 runs (2×2×2 k-mesh): from 26 s (80 atoms, 5 steps) to 85 s (79 atoms, spin-polarised, 5 steps) on 16 vCPUs (AMD EPYC), summing to 12 min.", "r²SCAN single point, 12 runs (79 atoms, spin-polarised): from 43 s (2×2×2 k-mesh) to 2.4 min (3×3×3 k-mesh) on 16 vCPUs (AMD EPYC), summing to 12 min.", "r²SCAN single point, 2 runs (40 atoms): 11 s (16 k-points) and 14 s (54 k-points) on 4 vCPUs (AMD EPYC).", "r²SCAN single point, 5 runs (79 atoms, 2×2×2 k-mesh, spin-polarised): 2.5 to 3.3 min each on 16 vCPUs (AMD EPYC), summing to 14 min.", "r²SCAN single point, 5 runs (79 atoms, 2×2×2 k-mesh, spin-polarised): 9.1 to 22 min each on 32 vCPUs, summing to 78 min.", "r²SCAN single point, with its SCF unconverged, 5 runs (79 atoms, 2×2×2 k-mesh, spin-polarised): 6.2 to 8.4 min each on 16 vCPUs (AMD EPYC), summing to 36 min.", "Together these used 62 vCPU-hours.", "Its runs, timed or not, include those on the perfect crystal, but not any shared ones behind its element's energy."]}}